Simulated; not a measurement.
{"formula": "AgCuHgSiS4", "space_group": "I-4", "property": "phonon spectrum", "method": {"name": "harmonic phonons by finite displacements in r²SCAN", "program": "The DFT code for the forces and phonopy 4.13 for the dynamical matrices, with our own scripts for the force constants, their interpolation and the sums", "known_error": "In our tests of r²SCAN on insulators without moments, the highest optical frequency at Γ, without any longitudinal shift, was typically 1.3% from the measured one (91 crystals) and the entropy at 298 K 1.2% (62), with nine in ten within about 6 and 4%, but one soft polar mode was 30% too low. Those tests had phonopy's usual interpolation, and not this one, which hasn't been tested against measurement. It's least sure for the softest sound waves, which it can make too stiff or too soft, and so for the displacements, above all in layers, chains or molecules."}, "notes": ["The force constants are from frozen waves at 4 distinct wavevectors, on a superlattice that is at least 11 Å across.", "The LO–TO splitting is from Born charges and ε∞ found by perturbation theory with r²SCAN.", "The optical frequencies at Γ are without the shift of the longitudinal modes.", "The sums over the modes are given whether or not the crystal survives to each temperature, and leave out anharmonicity and thermal expansion.", "An instability between the calculated wavevectors could be missed, as could a weak one to a uniform strain.", "The Debye temperature is that of a Debye spectrum with the same mean frequency, and can lie far from the usual one, which rests on the sound waves.", "Wavevectors q are in the reciprocal axes of the conventional cell.", "The values leave out spin–orbit coupling.", "The remaining notes are on the crystal's structure and ground state.", "r²SCAN puts Cu's and Ag's filled d levels too high, so such a compound's gap is typically 0.6 to 1.1 eV too narrow, and can close."], "values": {"has_imaginary_modes": false, "highest_frequency_cm-1": 517, "optical_frequencies_at_gamma_cm-1": [32, 32, 48, 60, 92, 92, 152, 152, 152, 236, 236, 256, 275, 275, 276, 276, 296, 381, 469, 469, 495], "highest_longitudinal_frequency_at_gamma_cm-1": 511, "frequencies_at_zone_boundary_cm-1": {"q = (0, 0, 1)": [30, 30, 39, 45, 47, 47, 92, 92, 110, 166, 181, 181, 226, 226, 251, 268, 270, 270, 273, 294, 376, 476, 476, 513], "q = (1/2, 0, 1/2)": [31, 36, 43, 51, 56, 66, 84, 93, 107, 160, 170, 184, 208, 227, 240, 269, 276, 285, 286, 293, 375, 478, 488, 501], "q = (1/2, 1/2, 0)": [33, 35, 36, 39, 49, 56, 85, 91, 112, 176, 178, 186, 215, 222, 231, 254, 255, 285, 295, 305, 380, 477, 485, 517]}, "dispersion_cm-1": {"(ζ, 0, 0)": {"ζ = 0": [0, 0, 0, 32, 35, 48, 60, 92, 94, 152, 152, 171, 236, 238, 256, 275, 275, 276, 281, 296, 381, 469, 495, 501], "ζ = 1/4*": [25, 31, 34, 41, 54, 57, 70, 92, 94, 155, 163, 174, 220, 234, 246, 270, 276, 284, 286, 294, 379, 473, 493, 501], "ζ = 1/2*": [31, 39, 42, 49, 58, 66, 86, 93, 104, 160, 173, 181, 208, 228, 240, 269, 277, 284, 287, 291, 375, 477, 493, 498], "ζ = 3/4*": [34, 37, 41, 45, 51, 55, 90, 93, 110, 162, 181, 184, 217, 227, 246, 269, 270, 279, 281, 291, 374, 477, 486, 504], "ζ = 1": [30, 30, 39, 45, 47, 47, 92, 92, 110, 166, 181, 181, 226, 226, 251, 268, 270, 270, 273, 294, 376, 476, 476, 513]}, "(ζ, ζ, 0)": {"ζ = 0": [0, 0, 0, 32, 35, 48, 60, 92, 94, 152, 152, 171, 236, 238, 256, 275, 275, 276, 281, 296, 381, 469, 495, 501], "ζ = 1/8*": [20, 24, 32, 38, 44, 52, 65, 91, 94, 155, 159, 170, 229, 234, 250, 267, 276, 281, 288, 296, 380, 472, 494, 501], "ζ = 1/4*": [31, 32, 35, 43, 56, 65, 79, 89, 100, 167, 169, 172, 217, 226, 239, 261, 272, 288, 292, 299, 379, 477, 489, 503], "ζ = 3/8*": [33, 34, 40, 42, 52, 59, 84, 91, 108, 172, 177, 182, 218, 220, 229, 256, 262, 287, 293, 303, 379, 481, 483, 511], "ζ = 1/2": [33, 35, 36, 39, 49, 56, 85, 91, 112, 176, 178, 186, 215, 222, 231, 254, 255, 285, 295, 305, 380, 477, 485, 517]}, "(0, 0, ζ)": {"ζ = 0": [0, 0, 0, 32, 32, 50, 61, 92, 92, 152, 152, 162, 236, 236, 256, 275, 276, 276, 280, 296, 381, 469, 469, 511], "ζ = 1/4*": [16, 16, 28, 34, 34, 51, 64, 92, 92, 156, 156, 162, 235, 235, 255, 274, 276, 276, 279, 295, 380, 470, 470, 511], "ζ = 1/2*": [25, 25, 38, 39, 39, 50, 82, 92, 92, 163, 166, 166, 232, 232, 254, 271, 273, 273, 276, 295, 379, 473, 473, 511], "ζ = 3/4*": [29, 29, 39, 45, 45, 47, 92, 92, 102, 165, 176, 176, 228, 228, 252, 269, 271, 271, 274, 294, 377, 475, 475, 512], "ζ = 1": [30, 30, 39, 45, 47, 47, 92, 92, 110, 166, 181, 181, 226, 226, 251, 268, 270, 270, 273, 294, 376, 476, 476, 513]}}, "density_of_states": {"bin_width_cm-1": 40, "percent_of_modes": [11, 14, 12, 1, 12, 10, 11, 12, 0, 4, 0, 4, 8]}, "mean_frequency_cm-1": 208, "mean_frequency_by_element_cm-1": {"Ag": 72, "Cu": 111, "Hg": 53, "Si": 372, "S": 264}, "debye_temperature_of_the_mean_frequency_K": 399, "widest_gap_cm-1": 88, "branch_groups": [{"branches": 9, "range_cm-1": [0, 112], "kinetic_energy_percent": {"Hg": 31, "Ag": 30, "Cu": 27, "S": 10}}, {"branches": 3, "range_cm-1": [152, 186], "kinetic_energy_percent": {"S": 60, "Si": 22, "Cu": 10}}, {"branches": 8, "range_cm-1": [208, 305], "kinetic_energy_percent": {"S": 89}}, {"branches": 1, "range_cm-1": [374, 381], "kinetic_energy_percent": {"S": 99}}, {"branches": 3, "range_cm-1": [469, 517], "kinetic_energy_percent": {"Si": 62, "S": 38}}], "zero_point_energy_meV_per_atom": 38.7, "vibrational_free_energy_meV_per_atom": {"50 K": 37, "100 K": 32, "200 K": 11, "298 K": -20, "600 K": -155, "1000 K": -393}, "vibrational_entropy_J_per_K_mol_atoms": {"50 K": 6.5, "100 K": 14.0, "200 K": 25.8, "298 K": 34.3, "600 K": 50.6, "1000 K": 63.1}, "isochoric_heat_capacity_J_per_K_mol_atoms": {"50 K": 8.1, "100 K": 13.8, "200 K": 20.0, "298 K": 22.3, "600 K": 24.2, "1000 K": 24.7}, "isochoric_specific_heat_at_298_K_J_per_g_K": 0.338, "mean_on_site_force_constant_N_per_m": {"Ag": 51, "Cu": 60, "Hg": 59, "Si": 269, "S": 152}, "rms_displacement_along_one_axis_at_298_K_Å": {"Ag": 0.164, "Cu": 0.139, "Hg": 0.156, "Si": 0.091, "S": 0.109}, "rms_displacement_along_one_axis_at_0_K_Å": {"Ag": 0.054, "Cu": 0.055, "Hg": 0.046, "Si": 0.048, "S": 0.052}, "rms_displacement_by_axis_at_298_K_Å": {"Ag": {"c": 0.172, "perpendicular to c": 0.16}, "Cu": {"c": 0.132, "perpendicular to c": 0.142}, "Hg": {"c": 0.172, "perpendicular to c": 0.147}, "Si": {"c": 0.093, "perpendicular to c": 0.09}, "S": {"c": 0.11, "perpendicular to c": 0.109}}}, "structure": {"cell": {"a": 5.574, "c": 10.657}, "sites": [["Ag", "2a", 0, 0, 0], ["Cu", "2b", 0, 0, 0.5], ["Hg", "2c", 0, 0.5, 0.25], ["Si", "2d", 0, 0.5, 0.75], ["S", "8g", 0.197, 0.2662, 0.6277]], "relaxed_in": "r²SCAN", "starting_structure": "a calculated one from the Open Quantum Materials Database"}, "ground_state": {"method": "r²SCAN", "program": "dft", "energy_above_hull_meV_per_atom": 7, "magnetic_order": "none"}, "notes_on_the_results": {"notes": ["For the interpolation, each force constant, apart from the dipoles' part, which is summed by Ewald's method, is shared among its pair's periodic images, with weights that fall as the seventh power of their distance, and the shares are then adjusted to meet Born and Huang's conditions of rotational invariance and zero stress. That leaves the modes at the superlattice's own wavevectors as they were calculated.", "The zone's boundary is listed only where a wave doubles the cell. The softest mode there has 77% of its kinetic energy on Hg and 13% on Ag, and moves the atoms mostly perpendicular to c. Hg moves furthest.", "The dispersion's lines are in the reciprocal axes of the conventional cell, and run from Γ up to the wave that doubles the primitive cell. A point with * is interpolated, which is least sure for the lowest branches, and can make a real mode imaginary, or an imaginary one real. At ζ = 0 the longitudinal modes have their shift for that direction."]}, "run_times": {"this_property": ["r²SCAN single point (8 atoms, 8×8×8 k-mesh): 28 s on 4 vCPUs (AMD EPYC).", "r²SCAN single point, 58 runs: from 18 s (8 atoms, 8×8×8 k-mesh) to 45 s (16 atoms, 256 k-points) on 16 vCPUs (AMD EPYC), summing to 32 min.", "r²SCAN DFPT permittivity and Born charges with their ground state (8 atoms, 245 k-points, 980-point k-mesh for the density and further k-points of its own for the field's response): 59 s on 16 vCPUs (AMD EPYC).", "phonopy, phonon spectrum and thermal properties from given force constants (8 atoms): 3 s on 4 vCPUs (AMD EPYC).", "phonopy, phonon spectrum and thermal properties from given force constants (8 atoms): 21 s on 1 vCPU (Intel Xeon).", "phonopy, phonon density of states from given force constants (8 atoms): 10 s on 1 vCPU (Intel Xeon).", "phonopy, phonon dispersion from given force constants (8 atoms): 1 s on 1 vCPU (Intel Xeon).", "Together these used 8.9 vCPU-hours."]}}